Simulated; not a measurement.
{"formula": "Tl2U3MoO12", "space_group": "C2/m", "property": "magnetic ground state among collinear orders", "method": {"name": "r²SCAN+U (U = 1 eV on uranium and 2.7 eV on Mo)", "program": "dft", "known_error": "On oxides and halides of Ce and uranium we have tested it on only two measured magnets, which are too few to give its error."}, "notes": ["The moments are spins alone, and a site's is that within a sphere whose radius is about 0.4 of its atom's shortest bond. That holds only a third to three quarters of a 4d or 5d ion's spin.", "A label such as U2 counts that element's sites, in the structure's order.", "The values with spin–orbit coupling rest on a further run, with no atom moved and the spins started along c. All the others leave it out.", "The gap in r²SCAN+U may be too narrow, but a U on Mo or W can also open a gap in a crystal that is really a metal.", "With a U, an order of the d orbitals can distort a crystal far more than it really does."], "caution": "Some of these results are doubtful; see the notes after them.", "structure": {"cell": {"a": 12.995, "b": 7.946, "c": 7.641, "beta": 122.46}, "sites": [["Tl", "4i", 0.3137, 0, 0.9677], ["U", "2a", 0, 0, 0], ["U", "4f", 0.25, 0.25, 0.5], ["Mo", "2c", 0, 0, 0.5], ["O", "4i", 0.0605, 0, 0.8132], ["O", "4i", 0.3153, 0, 0.574], ["O", "8j", 0.1262, 0.1741, 0.5693], ["O", "8j", 0.1306, 0.1912, 0.1858]], "relaxed_in": "r²SCAN+U (U = 1 eV on uranium and 2.7 eV on Mo)", "starting_structure": "a calculated one from the Alexandria database"}, "values": {"magnetic_order": "ferromagnetic", "kind_of_order_is_decided_in_this_method": true, "net_moment_μB_per_formula_unit": 2.0, "magnetisation_T": 0.07, "site_moments_μB": {"U2": 0.08, "U1": 0.09, "Mo": 1.04}, "with_spin_orbit": {"sizes_of_spin_moments_μB": {"Mo": 1.04}, "net_spin_moment_μB_per_formula_unit": 1.98}, "without_it_on_the_same_k_points": {"sizes_of_spin_moments_μB": {"Mo": 1.04}, "net_spin_moment_μB_per_formula_unit": 2.0}, "list_of_orders": [{"order": "parallel spins", "energy_meV_per_magnetic_atom": 0}, {"order": "spins opposed in none of the Mo–Mo pairs at 7.62 Å and half at 7.64 Å", "energy_meV_per_magnetic_atom": 1.3}, {"order": "spins opposed in none of the Mo–Mo pairs at 7.62 Å and all at 7.64 Å", "energy_meV_per_magnetic_atom": 2.6}, {"order": "spins opposed in half of the Mo–Mo pairs at 7.62 Å and none at 7.64 Å", "energy_meV_per_magnetic_atom": 4.1}, {"order": "spins opposed in all of the Mo–Mo pairs at 7.62 Å and none at 7.64 Å", "energy_meV_per_magnetic_atom": 8.0}]}, "ground_state": {"method": "r²SCAN+U", "program": "dft", "energy_above_hull_meV_per_atom": 98}, "notes_on_the_results": {"notes": ["By their coarse meshes of k-points, the list's energies can be several meV off.", "The crystal's relaxation began in space group R-3m with 18 atoms in the primitive cell, and didn't keep that symmetry.", "This is the lowest state found from eight collinear starts. The list's distances and energies, per Mo, are from rougher runs with fewer k-points, on the structure relaxed from parallel spins. With the full k-points, and relaxed only where that promised a gain, the best other state of short period (spins opposed in none of the pairs at 7.62 Å and all at 7.64 Å) lies 2.6 meV per Mo higher. An order that turns over less often, as with two layers up and two down, or unevenly, as with one spin in four, lies closer to parallel spins, at +1.3 meV per Mo with the full k-points, but isn't counted as the best other state. The list leaves out further states, from +7.9 up.", "The electrons with a U may settle in several states, and this is the lowest that a search found in this cell. The orbitals with a U have less symmetry than the starting structure, and the atoms were free to follow."]}}